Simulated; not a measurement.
{"fragment": "H2", "formula": "H2", "face": "Mo(110)", "about": "Part of a network of reactions for the thermal atomic layer deposition of Mo on itself. The slab was cut from the crystal at rev-vdW-DF2's lattice (a = 3.149 Å), and is 6.7 Å thick, with its lowest 50% of atoms held. In rev-vdW-DF2's tests of this slab with Cl, CO and an adatom, a finer k-mesh than the energies' moved an energy of adsorption by up to 0.03 eV (1.5%), a wider cell (where the site was the same) by 0.02 eV (0.8%), and more held layers by 0.02 eV (0.9%), where the percentages are of those energies' mean size. ", "method": "Plane-wave PAW DFT. rev-vdW-DF2 made the structures and vibrations, from starts that learned potentials proposed, and r²SCAN+rVV10, optB88-vdW and RPBE are single points on those structures. optB88-vdW is close kin to rev-vdW-DF2, so their agreement shows little, and RPBE has no dispersion, so it binds large fragments too weakly. A star marks what is adsorbed. Each fragment is alone in its cell on a clean face, where a film that grows is crowded and rough. Energies are electronic, with no zero-point energy unless they say so. The slab is Mo64, with its lowest 32 atoms held, in a cell of 1.12 nm² by 25 Å, with a dipole correction. Its k-mesh is 2×2 shifted for structures and 3×3 for energies, which are extrapolated from a Gaussian smearing of 0.2 eV. Each energy had a search for lower electronic states. rev-vdW-DF2's also tested for a magnet, and the other methods have spin only where it found one. Free molecules and solids were relaxed in rev-vdW-DF2 too, in cells and meshes of their own, and each method has one cutoff for them and the slab. Atoms count as bonded within 1.22 times the sum of their covalent radii plus 0.1 Å, and hollows of different stacking aren't told apart. Wavenumbers are with the slab held still, so by the reduced mass the stretch of a bond to one of its atoms is too low, by up to about half where that atom is much the lighter.", "search": "The learned potential PET-MAD relaxed 40 starts, which were made by bringing the free molecule down onto the face, and as that could put its centre on the slab, 24 more that were docked. It then tried 16 changes to the lowest. Another learned potential relaxed 48 more starts. DFT relaxed 3 of the proposed structures.", "known_errors": ["Against 9 binding energies of H, O and small molecules on Ru, Rh and Ir, derived from measurements, the mean absolute error was 0.33 eV (29% of the mean size) in rev-vdW-DF2, 0.49 (43%) in r²SCAN+rVV10, 0.33 (29%) in optB88-vdW and 0.29 (25%) in RPBE. In rev-vdW-DF2, all of them were too strong. RPBE's error is mostly that of NH₃ and two alkanes, which it binds too weakly or not at all. In rev-vdW-DF2, 7 differences between them of over 0.2 eV (0.61 on average) were 25% off, and 100% had the right sign. So rev-vdW-DF2 missed our pass mark (0.2 eV and 25%, with differences under 50% off and 85% right in sign). Trends between faces are barely tested. No measured case had a halogen, a precursor or a large ligand, or was on Mo or a compound.", "A random 75 early fragments were searched again, about three times as hard and from another seed. In rev-vdW-DF2 that found a state over 0.1 eV lower (3% of a mean formation energy) in 6 of them, by at most 0.8 eV. The larger ones among them had had about 50 to 65 starts on PET-MAD, where later ones have 112."], "first_starts_that_became_something_else_on_PET-MAD": {"2 H*": 17}, "adsorption_energy_eV": {"reaction": "H2(g) → H2*", "rev-vdW-DF2": -0.4, "r²SCAN+rVV10": -0.49, "optB88-vdW": -0.35, "RPBE": -0.21, "range": "0.28 eV, 77% of their mean size (0.14 eV without RPBE)", "signs": "agree"}, "desorption": {"about": "Whole, by detailed balance with an ideal gas, assuming that every collision sticks with no barrier, on 15 sites a nm². It may react sooner. The adsorbate's atoms vibrate harmonically on a rigid slab, with imaginary modes and those under 50 cm⁻¹ raised to that, which understates the entropy of what is loosely bound.", "°C": [200, 300, 400], "rev-vdW-DF2_zero_point_change_on_adsorbing_eV": 0.08, "free_energy_of_adsorption_at_10_Pa_eV": {"rev-vdW-DF2": [0.54, 0.73, 0.92], "r²SCAN+rVV10": [0.45, 0.64, 0.83], "optB88-vdW": [0.59, 0.78, 0.97], "RPBE": [0.73, 0.93, 1.12]}, "log10_rate_constant_per_s": {"rev-vdW-DF2": [10.5, 11.1, 11.6], "r²SCAN+rVV10": [9.5, 10.3, 10.9], "optB88-vdW": [11.0, 11.6, 11.9], "RPBE": [12.6, 12.9, 13.0], "range": [3.1, 2.6, 2.1], "range_without_RPBE": [1.5, 1.3, 1.0]}}, "in_rev-vdW-DF2": {"bonded": "H to 1 Mo (×2)", "bonds_to_the_slab_Å": {"H1–Mo(s)": [1.9], "H2–Mo(s)": [1.9]}, "own_bonds_Å": {"H1–H2": 0.87}, "bader_charge_e": -0.15, "bader_charges_e": {"H1": -0.08, "H2": -0.08}, "work_function_eV": {"clean": 4.84, "with_it": 4.71}, "d_band_centre_of_the_bonded_atoms_when_clean_eV": -0.21, "largest_move_of_a_slab_atom_Å": 0.05, "wavenumbers_cm-1": "215 252 277 853 1511 2545", "poses_and_their_eV_above_it_on_the_structures_mesh": [["H to 1 Mo (×2)", 0.0], ["no bond to the slab", 0.38]], "structure_Å": "H1 0.00 0.00 1.91; H2 0.71 -0.50 1.91; Mo(s) 0.35 -0.26 0.05"}, "run_times": ["a search for a fragment's poses with the learned potential PET-MAD (66 atoms): 113 s on 16 vCPUs (AMD EPYC).", "relaxations with a learned potential, and not DFT (66 atoms): 3 s on one shared H100.", "rev-vdW-DF2 relaxation of a slab, 4 runs (64 to 66 atoms): 29 to 89 s each on 16 vCPUs (AMD EPYC).", "rev-vdW-DF2 single point on a slab, with a search for lower electronic states, 3 runs (64 to 66 atoms): 20 to 281 s each on 16 vCPUs (AMD EPYC).", "r²SCAN+rVV10 single point on a slab, with a search for lower electronic states, 2 runs (64 to 66 atoms): 145 to 166 s each on 16 vCPUs (AMD EPYC).", "optB88-vdW single point on a slab, with a search for lower electronic states, 2 runs (64 to 66 atoms): 38 to 41 s each on 16 vCPUs (AMD EPYC).", "RPBE single point on a slab, with a search for lower electronic states, 2 runs (64 to 66 atoms): 30 to 45 s each on 16 vCPUs (AMD EPYC).", "rev-vdW-DF2 force constants of an adsorbate by finite differences in the DFT code (66 atoms): 118 s on 16 vCPUs (AMD EPYC)."]}